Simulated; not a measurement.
{"material": "A free film of monoclinic (P2₁/c) ZrO2 with (-111) faces, 6 layers of cations thick, in a 2×1 cell, at its crystal's own lattice, bare, doped with 1 × (2 Y for Zr and 1 O vacancy) in the cell", "series": ["A free film of monoclinic (P2₁/c) ZrO2 with (-111) faces, 6 layers of cations thick, at its crystal's own lattice, bare, doped with 1 × (2 Y for Zr and 1 O vacancy) in the cell. What changes is the cell, in which a larger one dilutes the dopants.", "A free film of ZrO2, 6 layers of cations thick, with 8 in each, at its crystal's own lattice, doped with 1 × (2 Y for Zr and 1 O vacancy) in the cell. What changes is the phase and its face.", "A free film of a compound in the phase monoclinic (P2₁/c) with (-111) faces, 6 layers of cations thick, in a 2×1 cell, at its crystal's own lattice, bare, doped with 1 × (2 Y for the host's cation and 1 O vacancy) in the cell. What changes is the compound.", "A free film of monoclinic (P2₁/c) ZrO2 with (-111) faces, 6 layers of cations thick, in a 2×1 cell, at its crystal's own lattice, bare, doped with 1 × (a dopant's neutral group) in the cell. What changes is the dopant."], "method": "Plane-wave PAW DFT in VASP 6.6.1, with static nuclei and a 600 eV cutoff, on a neutral periodic film of Zr46Y2O95 with 14 Å of vacuum and a dipole correction. It was cut from the crystal's r²SCAN+rVV10 structure (indexed on a cell of 5.130, 5.234 and 5.291 Å at 90.0°, 99.1° and 90.0°), with a face of 13.519 × 7.328 Å at 63.6°. Energies are on a 1×1 k-mesh that is shifted off Γ. Levels are on a 1×2 one with Γ, which can miss a band's edge, and so are HSE06's energies, as differences from r²SCAN+rVV10's. One-shot HSE06 is HSE06's energy and levels on r²SCAN+rVV10's orbitals, without self-consistency. There is no vibrational energy, substrate or electrode. The cell has 48 cation sites, 8 in each layer, so the dopants aren't dilute. At each depth the learned potential PET-MAD, with an electrostatic term of ours, searched their sites and surroundings, from the undoped film's r²SCAN+rVV10 structure. The dopants stay in the named layers of cations, or for an anion beside them, and anything that only balances their charge may lie about a layer further. The middle is only 2 layers under a face's, so it isn't the bulk. It is both central layers, which dopants may share, so the sign of the vacuum's step there can depend on which the search took. r²SCAN+rVV10 relaxed the lowest few, with every atom free and steps from PET-MAD, and the other functionals' values are single points on the lowest that keeps the phase, or failing that the lowest. For the solution energy the undoped film takes up 2 cations of bixbyite Y2O3 and gives off 2 cations of monoclinic ZrO2. By our own mark, a doped film keeps its phase if the bonds of the half of its cations that lie furthest from the dopants are, as vectors, within 0.16 Å of the undoped film's on average.", "known_errors": ["r²SCAN+rVV10's segregation energies, against 4 estimated from annealed surfaces (Y in ZrO2 and Al2O3, Ca in MgO and Mg in Al2O3): 143% off on average (our mark is 50%), and 3 are too large in size; 4 of 4 have the right sign. This missed our marks. Their trends across dopants, and the solution energies, are unchecked.", "The crystals' ionisation energies in HSE06, one-shot or self-consistent, against 9 from photoemission on oxides and GaN: 7% off on average (our mark is 10%), and 3 are too large in size; the changes between them are 71% off (mark 50%), and 24 of 27 go the right way. This missed our marks.", "A search with twice the effort, from another seed, found a lower form, by over 0.05 eV a cell, in 3 of 35 of the dopants' depths that keep their phase. The largest gain was 1.05 eV a cell, or 70% of their mean solution energy.", "In PBEsol, Quantum ESPRESSO's energies for each area differ from VASP's by 1.1% on average, in 82 of our bare films.", "On average over the 319 of our bare ZrO2 films that had both, one-shot HSE06 differs from self-consistent HSE06 by 0.2% in the energy for each area, +0.05 eV (+0.6%) in the ionisation energy and +0.12 eV (+2.4%) in the gap.", "A dopant's own empty level may be further off. One-shot gaps are wider than self-consistent ones by 10% in TiO2, 32% in CeO2, and within 5% of them in our other compounds that had both.", "A doped film often has several nearly tied forms, and which is lowest can change the vacuum's step by 1 eV, or as much as its whole size."], "doubts": ["Some of these results are doubtful; see the notes after them."], "thickness_at_the_crystal's_density_nm": 1.9, "segregation_energy_eV_per_Y": {"about": "The film's energy with the dopants there, over that with them in its middle.", "in the top layer": {"r²SCAN+rVV10": -1.127, "r²SCAN": -1.064, "PBEsol": -1.028, "LDA": -1.104, "one-shot HSE06": -1.044, "methods_agree_on_the_sign": "yes"}, "in the second layer": {"r²SCAN+rVV10": -0.344, "r²SCAN": -0.298, "PBEsol": -0.284, "LDA": -0.34, "one-shot HSE06": -0.288, "methods_agree_on_the_sign": "yes"}}, "about_the_edges": "Against the vacuum beside each face. The film's own edges are its last filled and first empty levels, wherever in the film they lie.", "the_undoped_film's_own_edges_eV": {"r²SCAN+rVV10": {"top": {"ionisation_energy": 6.85, "electron_affinity": 2.96}, "bottom": {"ionisation_energy": 6.85, "electron_affinity": 2.96}, "gap": 3.89}, "one-shot HSE06": {"top": {"ionisation_energy": 7.6, "electron_affinity": 2.52}, "bottom": {"ionisation_energy": 7.6, "electron_affinity": 2.52}, "gap": 5.08}}, "about_the_sites": "Coordinations are Hoppe's effective ones, with their weighted bond lengths, and charges are Bader's. A vacancy's place is the undoped film's O site that is left over when the others are paired with the doped film's anions. Those often move so that two or more sites share the vacancy, and another of them, a few Å away, could then as well have been given.", "with_the_dopants": {"in the top layer": {"search": "PET-MAD relaxed 799 starts, of which 0 left the phase, and r²SCAN+rVV10 relaxed 3. Of PET-MAD's starts, 3 came from the forms that like dopants or hosts take. The others ended +0.01 and +0.15 eV from this one.", "r²SCAN+rVV10_change_in_the_bonds_far_from_them_A": 0.0, "that_change_in_each_layer_from_the_top_A": [0.26, 0.07, 0.02, 0.01, 0.0, 0.0], "solution_energy_eV_per_Y": {"r²SCAN+rVV10": -0.375, "r²SCAN": -0.34, "PBEsol": -0.367, "LDA": -0.444, "one-shot HSE06": -0.378, "methods_agree_on_the_sign": "yes"}, "change_from_the_undoped_film_in_the_top's_vacuum_over_the_bottom's_eV": {"r²SCAN+rVV10": -0.49, "r²SCAN": -0.49, "PBEsol": -0.47, "LDA": -0.47}, "the_film's_own_edges_eV": {"r²SCAN+rVV10": {"top": {"ionisation_energy": 6.37, "electron_affinity": 2.48}, "bottom": {"ionisation_energy": 6.85, "electron_affinity": 2.96}, "gap": 3.89}, "one-shot HSE06": {"top": {"ionisation_energy": 7.12, "electron_affinity": 2.04}, "bottom": {"ionisation_energy": 7.6, "electron_affinity": 2.52}, "gap": 5.08}}, "r²SCAN+rVV10_sites": [{"what": "Y", "depth_under_the_top_layer_A": -0.23, "coordination": 5.9, "bond_A": 2.295, "bader_charge_e": 2.25}, {"what": "Y", "depth_under_the_top_layer_A": -0.33, "distances_to_those_before_A": [3.93], "coordination": 4.9, "bond_A": 2.217, "bader_charge_e": 2.23}, {"what": "O vacancy", "depth_under_the_top_layer_A": -1.22, "distances_to_those_before_A": [3.77, 2.2]}]}, "in the second layer": {"search": "PET-MAD relaxed 868 starts, of which 0 left the phase, and r²SCAN+rVV10 relaxed 3. Of PET-MAD's starts, 5 came from the forms that like dopants or hosts take. The others ended +0.27 and +0.41 eV from this one.", "r²SCAN+rVV10_change_in_the_bonds_far_from_them_A": 0.04, "that_change_in_each_layer_from_the_top_A": [0.47, 0.27, 0.13, 0.07, 0.04, 0.03], "solution_energy_eV_per_Y": {"r²SCAN+rVV10": 0.407, "r²SCAN": 0.426, "PBEsol": 0.377, "LDA": 0.32, "one-shot HSE06": 0.378, "methods_agree_on_the_sign": "yes"}, "change_from_the_undoped_film_in_the_top's_vacuum_over_the_bottom's_eV": {"r²SCAN+rVV10": -0.31, "r²SCAN": -0.31, "PBEsol": -0.29, "LDA": -0.29}, "the_film's_own_edges_eV": {"r²SCAN+rVV10": {"top": {"ionisation_energy": 6.53, "electron_affinity": 2.6}, "bottom": {"ionisation_energy": 6.84, "electron_affinity": 2.9}, "gap": 3.94}, "one-shot HSE06": {"top": {"ionisation_energy": 7.28, "electron_affinity": 2.14}, "bottom": {"ionisation_energy": 7.59, "electron_affinity": 2.45}, "gap": 5.14}}, "r²SCAN+rVV10_sites": [{"what": "Y", "depth_under_the_top_layer_A": 2.98, "coordination": 6.7, "bond_A": 2.284, "bader_charge_e": 2.24}, {"what": "Y", "depth_under_the_top_layer_A": 2.81, "distances_to_those_before_A": [3.87], "coordination": 6.8, "bond_A": 2.264, "bader_charge_e": 2.24}, {"what": "O vacancy", "depth_under_the_top_layer_A": -0.36, "distances_to_those_before_A": [4.83, 4.89]}]}, "in the middle": {"search": "PET-MAD relaxed 801 starts, of which 0 left the phase, and r²SCAN+rVV10 relaxed 3. Of PET-MAD's starts, 5 came from the forms that like dopants or hosts take. The others ended +0.17 and +0.20 eV from this one.", "r²SCAN+rVV10_change_in_the_bonds_far_from_them_A": 0.03, "that_change_in_each_layer_from_the_top_A": [0.01, 0.01, 0.04, 0.27, 0.1, 0.06], "solution_energy_eV_per_Y": {"r²SCAN+rVV10": 0.752, "r²SCAN": 0.725, "PBEsol": 0.662, "LDA": 0.66, "one-shot HSE06": 0.666, "methods_agree_on_the_sign": "yes"}, "change_from_the_undoped_film_in_the_top's_vacuum_over_the_bottom's_eV": {"r²SCAN+rVV10": 0.14, "r²SCAN": 0.14, "PBEsol": 0.12, "LDA": 0.13}, "the_film's_own_edges_eV": {"r²SCAN+rVV10": {"top": {"ionisation_energy": 6.85, "electron_affinity": 3.05}, "bottom": {"ionisation_energy": 6.71, "electron_affinity": 2.9}, "gap": 3.81}, "one-shot HSE06": {"top": {"ionisation_energy": 7.6, "electron_affinity": 2.61}, "bottom": {"ionisation_energy": 7.46, "electron_affinity": 2.46}, "gap": 4.99}}, "r²SCAN+rVV10_sites": [{"what": "Y", "depth_under_the_top_layer_A": 9.42, "coordination": 5.9, "bond_A": 2.226, "bader_charge_e": 2.22}, {"what": "Y", "depth_under_the_top_layer_A": 9.23, "distances_to_those_before_A": [3.52], "coordination": 6.7, "bond_A": 2.283, "bader_charge_e": 2.24}, {"what": "O vacancy", "depth_under_the_top_layer_A": 9.76, "distances_to_those_before_A": [2.04, 4.23]}]}}, "r²SCAN+rVV10_structure_with_the_dopants_in_the_top_layer": {"cell_A": [[13.519, 0.0, 0.0], [3.255, 6.566, 0.0], [0.0, 0.0, 32.3]], "fractional_positions": {"O": "0.2340 0.8534 0.7837; 0.6720 0.4993 0.7729; 0.9294 0.9724 0.7714; 0.4100 0.9972 0.7703; 0.1890 0.5016 0.7665; 0.5431 0.1651 0.7618; 0.9116 0.5641 0.7570; 0.0453 0.1714 0.7553; 0.4031 0.5273 0.7470; 0.7437 0.1670 0.7234; 0.2427 0.1774 0.7219; 0.5144 0.6947 0.7164; 0.0271 0.7038 0.7132; 0.7232 0.7964 0.7110; 0.1966 0.8319 0.7053; 0.3938 0.2412 0.6874; 0.8927 0.2419 0.6856; 0.5722 0.3537 0.6744; 0.0709 0.3586 0.6742; 0.3488 0.8788 0.6668; 0.8556 0.8803 0.6656; 0.6917 0.5282 0.6539; 0.1951 0.5234 0.6513; 0.5565 0.9035 0.6453; 0.0548 0.9026 0.6376; 0.3964 0.5472 0.6261; 0.8963 0.5507 0.6258; 0.6755 0.0711 0.6210; 0.1744 0.0769 0.6197; 0.3596 0.1848 0.6089; 0.8533 0.1992 0.6080; 0.5452 0.6052 0.5877; 0.0473 0.5951 0.5857; 0.7242 0.7239 0.5762; 0.2250 0.7245 0.5751; 0.5052 0.2460 0.5699; 0.0034 0.2475 0.5690; 0.8463 0.8943 0.5559; 0.3454 0.8949 0.5552; 0.7068 0.2696 0.5424; 0.2079 0.2696 0.5419; 0.5486 0.9175 0.5282; 0.0485 0.9169 0.5277; 0.3292 0.4393 0.5219; 0.8275 0.4409 0.5217; 0.5067 0.5638 0.5104; 0.0057 0.5652 0.5096; 0.6994 0.9654 0.4896; 0.1984 0.9677 0.4892; 0.8766 0.0912 0.4774; 0.3774 0.0903 0.4774; 0.6565 0.6139 0.4716; 0.1573 0.6134 0.4711; 0.4984 0.2613 0.4574; 0.9976 0.2617 0.4572; 0.3597 0.6359 0.4441; 0.8592 0.6359 0.4435; 0.7007 0.2844 0.4302; 0.2010 0.2838 0.4301; 0.4807 0.8065 0.4238; 0.9804 0.8068 0.4238; 0.6590 0.9317 0.4122; 0.1592 0.9311 0.4120; 0.3494 0.3370 0.3909; 0.8493 0.3365 0.3909; 0.5305 0.4561 0.3796; 0.0305 0.4560 0.3795; 0.8085 0.9828 0.3733; 0.3087 0.9826 0.3733; 0.6516 0.6272 0.3597; 0.1514 0.6271 0.3596; 0.5119 0.0053 0.3463; 0.0119 0.0053 0.3462; 0.3552 0.6525 0.3320; 0.8551 0.6527 0.3320; 0.6326 0.1764 0.3252; 0.1326 0.1762 0.3252; 0.3121 0.2877 0.3132; 0.8120 0.2878 0.3132; 0.5067 0.7015 0.2937; 0.0066 0.7017 0.2936; 0.6829 0.8310 0.2829; 0.1829 0.8309 0.2828; 0.9599 0.3551 0.2767; 0.4600 0.3552 0.2767; 0.2982 0.9994 0.2521; 0.7982 0.9994 0.2521; 0.1641 0.3623 0.2446; 0.6640 0.3623 0.2446; 0.5148 0.0289 0.2330; 0.0148 0.0290 0.2330; 0.7817 0.5403 0.2299; 0.2818 0.5401 0.2299; 0.4710 0.6721 0.2163; 0.9710 0.6720 0.2163", "Zr": "0.1055 0.8514 0.7561; 0.3581 0.2903 0.7483; 0.5804 0.3849 0.7403; 0.0829 0.3988 0.7391; 0.3353 0.8444 0.7382; 0.8617 0.8456 0.7309; 0.7542 0.2188 0.6578; 0.2541 0.2111 0.6572; 0.5122 0.6665 0.6504; 0.0180 0.6631 0.6467; 0.7337 0.7646 0.6467; 0.2327 0.7663 0.6435; 0.9928 0.2142 0.6364; 0.4961 0.2116 0.6363; 0.4056 0.5845 0.5595; 0.9042 0.5833 0.5591; 0.6685 0.0297 0.5517; 0.1670 0.0326 0.5511; 0.3857 0.1320 0.5461; 0.8852 0.1327 0.5460; 0.6475 0.5808 0.5386; 0.1484 0.5806 0.5373; 0.5583 0.9501 0.4612; 0.0577 0.9511 0.4609; 0.8195 0.3985 0.4533; 0.3206 0.3972 0.4532; 0.5374 0.5001 0.4485; 0.0372 0.4998 0.4481; 0.7996 0.9467 0.4401; 0.2998 0.9468 0.4400; 0.7095 0.3180 0.3638; 0.2096 0.3180 0.3638; 0.4724 0.7668 0.3554; 0.9721 0.7670 0.3554; 0.6921 0.8623 0.3494; 0.1921 0.8621 0.3493; 0.4512 0.3184 0.3422; 0.9510 0.3183 0.3422; 0.1215 0.1343 0.2608; 0.6215 0.1343 0.2608; 0.8665 0.6846 0.2605; 0.3665 0.6845 0.2605; 0.3417 0.2426 0.2522; 0.8417 0.2426 0.2521; 0.5984 0.6862 0.2438; 0.0983 0.6862 0.2437", "Y": "0.5922 0.8315 0.7554; 0.8577 0.3054 0.7522"}}, "notes_on_the_results": {"doubts": ["With the dopants in the second layer, the O vacancy has ended at or partly at the top face, so the values there include its own segregation."]}, "run_times": ["a crystal's r²SCAN+rVV10 relaxation in VASP, with steps from PET-MAD (12 atoms): 274 s on 16 vCPUs (AMD EPYC).", "a search of the faces with the learned potential PET-MAD, 4 runs (72 to 144 atoms): 107 to 793 s each on 16 vCPUs (Intel Xeon).", "a film's r²SCAN+rVV10 relaxation in VASP, with steps from PET-MAD (72 atoms): 894 s on 16 vCPUs (AMD EPYC).", "a film's r²SCAN+rVV10 relaxation in VASP, with steps from PET-MAD, 10 runs (143 to 144 atoms): 1,353 to 2,424 s each on 32 vCPUs (AMD EPYC, Intel Xeon).", "a search of the dopants' sites with the learned potential PET-MAD, 12 runs (143 atoms): 418 to 1,155 s each on 32 vCPUs (AMD EPYC, Intel Xeon).", "a search of the dopants' sites with the learned potential PET-MAD, 4 runs (143 atoms): 47 to 188 s each on 8 vCPUs (AMD EPYC).", "a film's single points in VASP, in r²SCAN+rVV10, r²SCAN, PBEsol and the LDA, with Bader's charges by critic2, 4 runs (143 to 144 atoms): 2,717 to 4,417 s each on 32 vCPUs (AMD EPYC).", "a film's one-shot HSE06 single point in VASP, after one in r²SCAN+rVV10, 4 runs (143 to 144 atoms): 3,869 to 5,178 s each on 32 vCPUs (AMD EPYC, Intel Xeon).", "a crystal's single points in VASP, in r²SCAN+rVV10, r²SCAN, PBEsol and the LDA, with Bader's charges by critic2 (24 atoms): 361 s on 8 vCPUs (AMD EPYC).", "a crystal's one-shot HSE06 single point in VASP, after one in r²SCAN+rVV10, 2 runs (24 to 40 atoms): 288 to 751 s each on 16 vCPUs (AMD EPYC).", "a crystal's r²SCAN+rVV10 relaxation in VASP, with steps from PET-MAD (40 atoms): 1,171 s on 32 vCPUs (AMD EPYC).", "a crystal's single points in VASP, in r²SCAN+rVV10, r²SCAN, PBEsol and the LDA, with Bader's charges by critic2 (40 atoms): 1,337 s on 32 vCPUs (AMD EPYC).", "a crystal's single points in VASP, in r²SCAN+rVV10, r²SCAN, PBEsol and the LDA, with Bader's charges by critic2 (12 atoms): 179 s on 16 vCPUs (AMD EPYC).", "a crystal's one-shot HSE06 single point in VASP, after one in r²SCAN+rVV10 (12 atoms): 197 s on 8 vCPUs (AMD EPYC)."]}